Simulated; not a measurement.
{"formula": "RbSn2Br5", "space_group": "I4/mcm", "property": "the band gap in LAK, TASK, mTASK or HLE17, semilocal stand-ins for a hybrid", "method": {"name": "a meta-GGA made for gaps, starting from the crystal as relaxed in r²SCAN+rVV10", "program": "VASP 6.6.1", "settings": {"functional": "HLE17"}, "run_in": "HLE17", "in_general": "Each meta-GGA is self-consistent on the ground state's structure and magnetic order, without spin–orbit coupling. Against measured gaps, our mean signed errors for s–p semiconductors and for insulators over 4.5 eV were: TASK +0.1 and −0.5 eV, mTASK +0.4 and +0.5, LAK −0.2 and −2.4, HLE17 −0.3 and −1.7, and r²SCAN −0.6 and −2.5. All were low for oxides with empty d shells, and TASK averaged −0.7 in oxides and fluorides. VASP gives the levels, and our own scripts find the band edges. Any check in GPAW calls Libxc through a wrapper of our own for LAK and HLE17, and makes some of its PAW files afresh.", "caveats": ["HLE17's authors scaled its exchange and correlation empirically, partly to match semiconductors' measured band gaps, and this crystal may have been among those used."]}, "structure": {"cell": {"a": 8.355, "c": 14.604}, "sites": [["Rb", "4a", 0, 0, 0.25], ["Sn", "8h", 0.1777, 0.6777, 0], ["Br", "4c", 0, 0, 0], ["Br", "16l", 0.1605, 0.6605, 0.364]], "relaxed_in": "r²SCAN+rVV10", "starting_structure": "a calculated one from the Materials Project"}, "values": {"band_gap_in_HLE17_in_eV": 3.01, "excess_of_the_least_direct_gap_over_the_band_gap_in_HLE17_in_eV": 0.18}, "notes_on_the_results": {"notes": ["Band gap in HLE17, by VASP, on the structure that r²SCAN+rVV10 gave: 3.01 eV, indirect, from a point near k = (0.3, 0.3, 1) to the zone-boundary point k = (0, 0, 1). The least direct gap is 3.19 eV, at a point near k = (0.04, 0.04, 0.98). Here k is in the reciprocal axes of the conventional cell.", "Band gap in r²SCAN+rVV10 itself, by our DFT code in the ground state: 2.54 eV, indirect, from a point near k = (0.3, 0.3, 1) to the zone-boundary point k = (0, 0, 1)."]}, "run_times": {"this_calculation": ["VASP, HLE17 ground state and band-edge search (16 atoms, 16 k-points): 11 min on 16 vCPUs (AMD EPYC)."]}}